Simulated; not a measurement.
{"title": "On fluorinated α-Al₂O₃(0001), with 10.2 F per nm², one Al atom takes 2 THF", "sort": "ligand addition", "process": "A model of a step in thermal atomic layer etching. Materials and reagents are varied systematically, so this pair needn't be a known or workable etch.", "surface": "fluorinated α-Al₂O₃(0001), with 10.2 F per nm². The reacting atom is one of the top Al atoms, chosen for its bonds to F. As prepared it has 2 O and 2 F as neighbours, of which 1 F is terminal. But the starting surface here is a rebuilt form that a search found, 0.97 eV below the prepared one in r²SCAN+rVV10, in which the Al atom has moved 5.5 Å and has 3 F and 3 O as neighbours.", "notation": "Each energy is that of its equation's right side less the left, so it's negative where energy is released. What isn't in square brackets is a gas. THF is tetrahydrofuran.", "series": [{"series": "On fluorides and fluorinated surfaces, a metal atom takes 2 THF", "what_changes": "the surface", "here": "fluorinated α-Al₂O₃(0001), with 10.2 F per nm²"}, {"series": "On fluorinated α-Al₂O₃(0001), with 10.2 F per nm², one Al atom takes 2 of a neutral base", "what_changes": "the ligand", "here": "THF"}, {"series": "On fluorinated α-Al₂O₃(0001), with 10.2 F per nm², one Al atom takes one THF after another", "what_changes": "their number", "here": 2}], "method": {"slab": "The slab was cut from the bulk crystal, with 4 Al–O₃–Al layers, of which the lowest is held. Some of the top layer's O were each exchanged for two F, at places that were sought with the learned potential PET-MAD and ranked in r²SCAN+rVV10. Its back has the same ending, which is held too. For this record DFT relaxed all but the 42 held atoms of the slab's 154 (Al₅₆O₇₀F₂₈), in a periodic cell of 12.58 by 12.58 Å at 120° (1.37 nm²) that is 30 Å high.", "dft": "Plane-wave PAW DFT in our DFT code, with a cutoff of 570 eV (around which the plane waves fade out), the Γ point alone, Gaussian smearing of 0.02 eV and a dipole correction. Each gas is one molecule in a box, at the same cutoff. Structures were converged on r²SCAN+rVV10's own forces, to 0.03 eV/Å unless a doubt says otherwise, by our optimiser, in which a learned potential only chooses the next point. Each energy is then a single point with a search for lower electronic states, magnetic ones included. The values in HSE06-D3(BJ), rev-vdW-DF2, RPBE and ωB97M-V are such single points on r²SCAN+rVV10's structures, and not those methods' own minima or saddles. RPBE has no dispersion term, so can put a state that dispersion binds, as it does a large adsorbed molecule, far too high.", "search": "Each changed surface was searched with the potential PET-MAD-S 1.6, learned from r²SCAN without spin, with D3(BJ) added, in 432 to 672 relaxations from random starts, short hot dynamics, ligands placed anew and hops of anions. Only forms in which every ligand is whole and bonded to the reacting atom, and no other metal atom has moved by over 1.6 Å, were counted. Those counts include a deeper search, from new starts and with more moves of anions, for the starting surface, the surface with 1 THF on its Al atom, the surface with 2 THF on its Al atom and the surface without its Al atom and 3 F. The prepared surface stays the start unless DFT puts another form over 0.1 eV lower. A further search began from a form of the state before that DFT had relaxed. The vacancy was also searched without the limit on moves, which found nothing over 0.1 eV below the given form. More starts were then made from these states' forms and their relatives' (with other ligands, or more or fewer, on this slab or a like one), and most were first relaxed and ranked with a second learned potential. Such a start led DFT to the given form of [the starting surface] and [the surface without its Al atom and 3 F]. This record's counts and times leave out that ranking, and the starts that weren't kept. Molecules' shapes and spins were searched with the learned potential OrbMol-v2. DFT relaxed the lowest one or few of each, and its own lowest is given. A lower form may exist."}, "known_errors": ["This sort of step hasn't been checked against measurements on surfaces.", "A search with twice the effort and another seed led DFT to a form of one of the changed surfaces over 0.1 eV lower in 11 of 46 repeated cases (by up to 1.33 eV). Those repeats were made without any deeper search. On halides, slabs with 1.5 to 2.1 times the atoms changed 12 cases' energies by 0.076 eV on average (2.1% of their mean size), and by at most 0.22. VASP, on the same structures and where it found the same total moments, changed 26 cases' energies by 0.035 eV on average (1.3% of their mean size), and by at most 0.18. A finer k-mesh changed 24 cases' energies by 0.007 eV on average (0.2% of their mean size), and by at most 0.08.", "With two or more ligands on the atom, one search alone can miss a far lower form. ", "Molecules and crystals passed our check of the changes between like cases, against measured or tabulated enthalpies, which include the vibrations that these energies lack. r²SCAN+rVV10's mean errors, with their shares of the enthalpies' mean size, were 0.17 eV (5%) for 19 sublimations of halides, 0.10 eV (9%) for 13 gaseous dimers and adducts, 0.31 eV (33%) for 9 gas reactions that each exchange two to four F for Cl (half of it from InF₃ alone) and 0.33 eV (35%) for 4 reactions that form gaseous acetylacetonates. In the first two groups its values mostly lie above the enthalpies. On r²SCAN+rVV10's structures the four shares were 4, 8, 50 and 52% in HSE06-D3(BJ); 11, 10, 39 and 46% in rev-vdW-DF2; 43, 42, 41 and 53% in RPBE; 4, 5, 35 and 24% in ωB97M-V.", "Energies are electronic ones, extrapolated to no smearing, with no zero-point, thermal or entropy terms and no spin–orbit coupling. They hold for this slab and coverage, and the slab's size wasn't varied for this case.", "These are differences between minima. No barrier was calculated, nor any decomposition of the ligands, and each gas is the one written molecule, though some would condense or form larger ones."], "values": [{"quantity": "energy to take up the last ligand", "definition": "[the surface with 1 THF on its Al atom] + THF → [the surface with 2 THF on its Al atom]", "eV": {"r²SCAN+rVV10": -0.51, "HSE06-D3(BJ)": -0.37, "rev-vdW-DF2": -0.33, "RPBE": 0.88, "ωB97M-V": -0.57}, "agreement": "The 4 methods with dispersion agree on the sign, and span 0.24 eV, or 47% of r²SCAN+rVV10's value. RPBE, without dispersion, has the opposite sign to r²SCAN+rVV10."}, {"quantity": "energy for the atom to leave with its ligands", "definition": "[the surface with 2 THF on its Al atom] → [the surface without its Al atom and 3 F] + AlF₃(THF)₂", "eV": {"r²SCAN+rVV10": 4.46, "HSE06-D3(BJ)": 4.37, "rev-vdW-DF2": 3.88, "RPBE": 1.71, "ωB97M-V": 4.45}, "agreement": "The 4 methods with dispersion agree on the sign, and span 0.58 eV, or 13% of r²SCAN+rVV10's value. RPBE, without dispersion, has the same sign as r²SCAN+rVV10."}, {"quantity": "energy for the atom to leave as its plain halide", "definition": "[the starting surface] → [the surface without its Al atom and 3 F] + AlF₃", "eV": {"r²SCAN+rVV10": 4.46, "HSE06-D3(BJ)": 4.29, "rev-vdW-DF2": 3.89, "RPBE": 2.86, "ωB97M-V": 4.3}, "agreement": "The 4 methods with dispersion agree on the sign, and span 0.57 eV, or 13% of r²SCAN+rVV10's value. RPBE, without dispersion, has the same sign as r²SCAN+rVV10."}, {"quantity": "energy of the whole removal from this site", "definition": "[the starting surface] + 2 THF → [the surface without its Al atom and 3 F] + AlF₃(THF)₂", "eV": {"r²SCAN+rVV10": 1.82, "HSE06-D3(BJ)": 1.93, "rev-vdW-DF2": 1.63, "RPBE": 1.45, "ωB97M-V": 1.76}, "agreement": "The 4 methods with dispersion agree on the sign, and span 0.30 eV, or 16% of r²SCAN+rVV10's value. RPBE, without dispersion, has the same sign as r²SCAN+rVV10."}], "notes": ["With 1 THF, 1 of the surface's own F has gone to a new site, and that state's energy includes this, on which the methods can differ much.", "In the search for the surface with 2 THF on its Al atom, the learned potential met a form 1.22 eV below its own lowest, in which a ligand was no longer bonded to the reacting atom, and which DFT didn't calculate. That form was passed over, so the state may be metastable.", "With 2 THF, 2 of the surface's own F have gone to new sites, and that state's energy includes this, on which the methods can differ much."], "states": {"about": "All of these are r²SCAN+rVV10's, unless a key names another method. An atom's number is its place in the cell, and a bonded neighbour is any atom within about 1.3 times the sum of the covalent radii. A slab's gap and edges are those of the whole thin slab at its k-points, surface states and underside included, so they aren't the material's own. Where a molecule has no bound empty level, its LUMO is a state of its box. The dipole is the whole cell's, and is positive where its positive end is on top. Numbers differ from state to state. Positions are those of the reacting atom, its ligands and their bonded neighbours, or of the atoms around a vacancy, with the vacuum along +z.", "each": [{"state": "the starting surface", "formula": "Al₅₆O₇₀F₂₈", "other_starts_relaxed_by_dft_lie_higher_by_eV": [0.2, 0.27, 0.4, 0.97], "bonded_neighbours_Å": {"Al144": "F136 1.73, F149 1.85, F150 1.91, O127 1.89, O125 1.92, O121 1.93"}, "bonds_that_tie_it_to_the_surface_Å": {"Al144": [1.73, 1.85, 1.89, 1.91, 1.92, 1.93]}, "bader_charges_e": {"Al144": 2.62}, "gap_eV": {"r²SCAN+rVV10": 5.84, "HSE06-D3(BJ)": 6.89}, "band_edges_from_the_vacuum_eV": {"r²SCAN+rVV10": {"highest_filled": -8.89, "lowest_empty": -3.05}, "HSE06-D3(BJ)": {"highest_filled": -9.8, "lowest_empty": -2.9}}, "dipole_e_Å": 0.89, "positions_Å": "O121 10.51 3.51 14.92; O125 9.64 1.13 14.73; O127 12.09 1.51 14.76; F136 9.49 2.67 16.96; Al144 10.77 1.96 16.04; F149 10.54 0.27 16.77; F150 12.40 2.51 16.88"}, {"state": "the surface with 1 THF on its Al atom", "formula": "Al₅₆C₄H₈O₇₁F₂₈", "other_starts_relaxed_by_dft_lie_higher_by_eV": [0.02, 0.32, 1.25, 1.26, 1.41, 1.43], "bonded_neighbours_Å": {"Al144": "F153 1.78, F152 1.92, O155 1.85, O127 1.86, O121 1.93, O125 1.94"}, "bonds_that_tie_it_to_the_surface_Å": {"Al144": [1.78, 1.86, 1.92, 1.93, 1.94]}, "ligands'_bonds_to_metal_atoms_Å": ["THF: O155–Al144 1.85"], "rise_from_its_starting_place_Å": 0.05, "bader_charges_e": {"Al144": 2.61, "O155": -1.22, "sum over the ligands": 0.05}, "gap_eV": {"r²SCAN+rVV10": 6.37, "HSE06-D3(BJ)": 7.43}, "dipole_e_Å": 1.7}, {"state": "the surface with 2 THF on its Al atom", "formula": "Al₅₆C₈H₁₆O₇₂F₂₈", "other_starts_relaxed_by_dft_lie_higher_by_eV": [0.04, 0.1, 0.14, 0.15, 1.28, 1.3, 1.34, 1.35], "bonded_neighbours_Å": {"Al144": "F153 1.78, O127 1.81, O155 1.93, O168 1.93, O121 1.94, O125 2.23"}, "bonds_that_tie_it_to_the_surface_Å": {"Al144": [1.78, 1.81, 1.94, 2.23]}, "ligands'_bonds_to_metal_atoms_Å": ["THF: O155–Al144 1.93", "THF: O168–Al144 1.93"], "rise_from_its_starting_place_Å": 0.22, "bader_charges_e": {"Al144": 2.61, "O155": -1.2, "O168": -1.2, "sum over the ligands": 0.07}, "gap_eV": {"r²SCAN+rVV10": 6.43, "HSE06-D3(BJ)": 7.49}, "band_edges_from_the_vacuum_eV": {"r²SCAN+rVV10": {"highest_filled": -7.31, "lowest_empty": -0.88}, "HSE06-D3(BJ)": {"highest_filled": -8.2, "lowest_empty": -0.71}}, "dipole_e_Å": 2.2, "positions_Å": "O121 10.55 3.50 14.89; O125 9.72 1.13 14.81; O127 12.35 1.41 15.30; Al144 11.03 2.21 16.25; F153 9.45 2.69 16.90; O155 11.93 3.60 17.26; C156 13.34 3.54 17.68; C157 13.60 4.84 18.40; C158 12.25 5.12 19.05; C159 11.26 4.71 17.99; H160 13.95 3.45 16.77; H161 13.46 2.67 18.32; H162 14.41 4.73 19.12; H163 13.87 5.63 17.71; H164 12.12 4.51 19.95; H165 12.12 6.17 19.31; H166 10.31 4.34 18.36; H167 11.08 5.50 17.27; O168 11.28 1.07 17.79; C169 10.45 1.30 19.00; C170 11.02 0.36 20.03; C171 11.38 -0.86 19.20; C172 12.00 -0.23 17.97; H173 10.54 2.36 19.24; H174 9.42 1.06 18.73; H175 11.91 0.79 20.50; H176 10.28 0.15 20.81; H177 12.10 -1.51 19.69; H178 10.49 -1.43 18.94; H179 13.04 0.01 18.14; H180 11.88 -0.81 17.06"}, {"state": "THF", "formula": "C₄H₈O", "bader_charges_e": {"O1": -1.09}}, {"state": "the surface without its Al atom and 3 F", "formula": "Al₅₅O₇₀F₂₅", "other_starts_relaxed_by_dft_lie_higher_by_eV": [0.55, 0.56, 0.66, 0.76, 0.76, 0.93], "bonded_neighbours_Å": {"O125": "Al143 1.69, Al119 1.81, Al106 1.92", "O127": "Al144 1.74, Al113 1.78, Al106 1.87", "O121": "Al141 1.74, Al117 1.78, Al106 1.86", "Al141": "F147 1.64, F134 1.88, O133 1.74, O121 1.74", "Al143": "O125 1.69, O120 1.70, O129 1.71", "F148": "Al144 1.64", "Al119": "O133 1.77, O125 1.81, O88 1.90, O101 1.94, O98 2.00, F136 1.81", "F136": "Al119 1.81, Al110 1.83"}, "gap_eV": {"r²SCAN+rVV10": 5.66, "HSE06-D3(BJ)": 6.65}, "dipole_e_Å": 0.97, "positions_Å": "Al119 8.04 1.61 13.92; O121 10.47 3.60 14.77; O125 9.54 1.13 14.81; O127 12.18 1.55 14.78; F136 6.96 0.37 14.67; Al141 8.96 3.99 15.53; Al143 9.84 -0.53 15.00; F148 13.44 2.67 17.14"}, {"state": "AlF₃(THF)₂", "formula": "AlC₈H₁₆O₂F₃", "bonded_neighbours_Å": {"Al1": "F4 1.68, F3 1.68, F2 1.69, O5 1.99, O18 1.99"}, "bader_charges_e": {"Al1": 2.62, "F2": -0.89, "F3": -0.88, "F4": -0.88, "O5": -1.17, "O18": -1.17}, "homo_lumo_gap_eV": {"r²SCAN+rVV10": 6.99, "HSE06-D3(BJ)": 7.6}, "positions_Å": "Al1 8.32 10.79 10.85; F2 8.92 9.72 9.69; F3 6.66 10.77 11.10; F4 9.46 11.75 11.62; O5 8.07 12.22 9.49; C6 7.10 12.01 8.43; C7 7.91 11.45 7.26; C8 9.35 11.95 7.52; C9 9.25 12.74 8.82; H10 6.67 12.99 8.20; H11 6.34 11.36 8.83; H12 7.88 10.36 7.28; H13 7.50 11.79 6.31; H14 10.02 11.10 7.64; H15 9.72 12.57 6.70; H16 9.07 13.81 8.63; H17 10.08 12.62 9.50; O18 8.53 9.43 12.29; C19 9.87 8.97 12.62; C20 10.06 7.70 11.80; C21 8.62 7.20 11.53; C22 7.73 8.22 12.22; H23 9.88 8.78 13.69; H24 10.55 9.79 12.38; H25 10.57 7.92 10.87; H26 10.66 6.97 12.36; H27 8.43 7.19 10.46; H28 8.44 6.20 11.92; H29 7.49 7.93 13.24; H30 6.82 8.48 11.69"}, {"state": "AlF₃", "formula": "AlF₃", "bonded_neighbours_Å": {"Al1": "F4 1.63, F3 1.63, F2 1.63"}, "bader_charges_e": {"Al1": 2.6, "F4": -0.87}}]}, "run_times": ["r²SCAN+rVV10 relaxation in our DFT code, with the learned potential PET-MAD choosing the steps, 37 runs (150 to 180 atoms): 51 to 533 s each on 16 vCPUs (AMD EPYC, AMD EPYC 9755, Intel Xeon, Intel Xeon 6975P-C).", "r²SCAN+rVV10 single point in our DFT code, with a search for lower electronic states, 36 runs (150 to 180 atoms): 54 to 239 s each on 16 vCPUs (AMD EPYC, AMD EPYC 9755, Intel Xeon, Intel Xeon 6975P-C).", "search for low forms with the learned potential PET-MAD and D3(BJ), 12 runs (150 to 180 atoms): 1,231 to 7,473 s each on 16 vCPUs (AMD EPYC, Intel Xeon).", "search for low forms with the learned potential PET-MAD and D3(BJ), 2 runs (154 atoms): 2,964 to 3,187 s each on 32 vCPUs (AMD EPYC, Intel Xeon).", "rev-vdW-DF2 single point in our DFT code, with a search for lower electronic states, 5 runs (150 to 180 atoms): 73 to 110 s each on 16 vCPUs (AMD EPYC 9755, Intel Xeon).", "RPBE single point in our DFT code, with a search for lower electronic states, 5 runs (150 to 180 atoms): 58 to 89 s each on 16 vCPUs (AMD EPYC, AMD EPYC 9755, Intel Xeon).", "HSE06-D3(BJ) single point in our DFT code, with a search for lower electronic states, 5 runs (150 to 180 atoms): 13 to 21 s each on one H100.", "ωB97M-V single point in our DFT code, with a search for lower electronic states, 5 runs (150 to 180 atoms): 32 to 36 s each on one H100.", "search for a molecule's low forms with the learned potential OrbMol-v2, 3 runs (4 to 30 atoms): 20 to 111 s each on 8 vCPUs (AMD EPYC, Intel Xeon).", "r²SCAN+rVV10 relaxation of a molecule in our DFT code, with the learned potential OrbMol-v2 choosing the steps, 3 runs (4 to 30 atoms): 13 to 54 s each on 16 vCPUs (AMD EPYC).", "r²SCAN+rVV10 single point of a molecule in our DFT code, with a search for lower electronic states, 2 runs (4 to 13 atoms): 29 to 41 s each on 8 vCPUs (AMD EPYC).", "rev-vdW-DF2 single point of a molecule in our DFT code, with a search for lower electronic states, 2 runs (4 to 13 atoms): 18 to 26 s each on 8 vCPUs (AMD EPYC).", "RPBE single point of a molecule in our DFT code, with a search for lower electronic states, 2 runs (4 to 13 atoms): 10 to 13 s each on 8 vCPUs (AMD EPYC).", "HSE06-D3(BJ) single point of a molecule in our DFT code, with a search for lower electronic states, 2 runs (4 to 13 atoms): 20 to 38 s each on 8 vCPUs (AMD EPYC).", "a run of our DFT code that needed more memory (13 atoms): 41 s on 8 vCPUs (AMD EPYC).", "ωB97M-V single point of a molecule in our DFT code, with a search for lower electronic states (13 atoms): 18 s on one H200.", "r²SCAN+rVV10 single point of a molecule in our DFT code, with a search for lower electronic states (30 atoms): 54 s on 16 vCPUs (AMD EPYC).", "rev-vdW-DF2 single point of a molecule in our DFT code, with a search for lower electronic states (30 atoms): 40 s on 16 vCPUs (AMD EPYC).", "RPBE single point of a molecule in our DFT code, with a search for lower electronic states (30 atoms): 23 s on 16 vCPUs (AMD EPYC).", "HSE06-D3(BJ) single point of a molecule in our DFT code, with a search for lower electronic states (30 atoms): 74 s on 16 vCPUs (AMD EPYC).", "ωB97M-V single point of a molecule in our DFT code, with a search for lower electronic states (30 atoms): 255 s on 16 vCPUs (Intel Xeon).", "ωB97M-V single point of a molecule in our DFT code, with a search for lower electronic states (4 atoms): 63 s on 8 vCPUs (AMD EPYC)."]}